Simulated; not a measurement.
{"formula": "KBr4", "space_group": "P-1", "property": "effective masses", "method": {"name": "r²SCAN+rVV10 without spin–orbit coupling or phonons, as the bare bands' conductivity masses, averaged over each edge's carriers at 300 K", "program": "The DFT code and BoltzTraP2 26.3.1", "known_error": "In our tests against HSE06 with spin–orbit coupling, r²SCAN's mean masses were 8% off for the electrons of 12 semiconductors and 13% off for the holes of nine, which were mostly too light."}, "notes": ["A carrier's mass is the harmonic mean over directions.", "The distance to the next band is the least at one k-point, among the states within 0.1 eV of the edge.", "Coordinates of k are in the reciprocal axes of the conventional cell.", "The remaining notes are on the crystal's structure and ground state.", "The gap of a halide in r²SCAN+rVV10 is typically 25 to 35% too narrow, by our tests."], "caution": "Some of these results are doubtful; see the notes after them.", "values": {"electron_mass_mₑ": 0.79, "electron_masses_by_direction_mₑ": {"at 12° from c": 0.38, "at 18° from b": 0.93, "at 17° from the normal to the bc plane": 11}, "electron_density_of_states_mass_mₑ": 2.1, "effective_density_of_conduction_states_at_300_K_per_cm3": 7.4e+19, "conduction_bottom_at": "near k = (−0.05, 0.3, 0.36)", "distance_to_the_next_conduction_band_eV": 0.18, "hole_mass_mₑ": 1.8, "hole_masses_by_direction_mₑ": {"at 9° from [01−1]": 0.86, "at 8° from [1−1−1]": 2.9, "at 27° from the normal to the bc plane": 5.2}, "hole_density_of_states_mass_mₑ": 4.1, "effective_density_of_valence_states_at_300_K_per_cm3": 2.1e+20, "valence_top_at": "zone-boundary point k = (0.5, 0, −0.5)", "distance_to_the_next_valence_band_eV": 0.01}, "structure": {"cell": {"a": 4.513, "b": 8.227, "c": 9.843, "alpha": 102.45, "beta": 93.04, "gamma": 109.32}, "sites": [["K", "2i", 0.176, 0.6819, 0.7637], ["Br", "1a", 0, 0, 0], ["Br", "1h", 0.5, 0.5, 0.5], ["Br", "2i", 0.1535, 0.0264, 0.2608], ["Br", "2i", 0.3475, 0.7307, 0.4], ["Br", "2i", 0.4563, 0.5734, 0.1152]], "relaxed_in": "r²SCAN+rVV10", "starting_structure": "a calculated one from the Alexandria database"}, "ground_state": {"method": "r²SCAN+rVV10", "program": "dft", "energy_above_hull_meV_per_atom": 32, "magnetic_order": "none"}, "notes_on_the_results": {"notes": ["HSE06 puts the valence top near k = (0.18, −0.24, 0.09), so the holes' masses may differ from these.", "A check of the slopes at some points suggests that the interpolation makes the holes about 10% too light."]}, "run_times": {"this_property": ["r²SCAN+rVV10 single point with band energies, 5 runs (10 atoms, 30 k-points): from 7 s (bands at 91 k-points) to 16 s (bands at 320 k-points) on 16 vCPUs, summing to 59 s.", "r²SCAN+rVV10 single point with band energies (10 atoms, 30 k-points, bands at 1 k-point): 7 s on 4 vCPUs (AMD EPYC).", "BoltzTraP2, band interpolation and Boltzmann transport (10 atoms, 7 bands, 603 irreducible k-points): 9 s on 4 vCPUs (AMD EPYC).", "Together these used 17 vCPU-minutes."]}}